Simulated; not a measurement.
{"formula": "WNiP2", "space_group": "P6_3/mmc", "property": "Seebeck coefficient against doping and temperature", "of": {"carriers": "electrons"}, "method": {"name": "Boltzmann equation at a constant relaxation time, on r²SCAN's bands with spin–orbit coupling", "program": "The DFT code and BoltzTraP2 26.3.1", "known_error": "In our tests on six undoped semimetals at 300 K, it had the wrong sign in four, and missed the measured coefficients by 9 to 177 μV/K. In later tests with the DFT code on ScAs and WSi₂, whose bands overlap by over 1 eV, it had the right signs, and missed their small coefficients by up to 7 μV/K. Our only test on a doped crystal whose bands overlap by over 0.1 eV in r²SCAN was Cu₃SbSe₄, which is really a semiconductor, and there it missed measured coefficients by up to 340 μV/K. Our checks add no k-points between the lines that a note describes, so a value can occasionally be off by several times what they show, above all where many bands cross near an edge, as in a supercell."}, "notes": ["Each mass is that of one parabolic band with as many electrons and the same conductivity or Seebeck coefficient. Those are of the electrons alone, and count the undoped crystal's own among them.", "The values without an axis are for grains of all orientations side by side.", "While one sign of carrier conducts, the coefficient depends on how the relaxation time changes with energy, and not on its length. The second set of values has scattering in proportion to the density of states, which in doped crystals missed measurements by more, nearly always falling short, and sometimes had the wrong sign. Among undoped semimetals it had the measured sign in CoSi, NbP, NbAs, TaAs and ScAs, but on r²SCAN's bands not in Fe₂VAl.", "Doping only moves the Fermi level in the static crystal's bands, which is crude at 10²¹ per cm³. Phonon drag and polarons are left out, and whether the crystal can be so doped or so heated isn't calculated."], "caution": "Some of these results are doubtful; see the notes after them.", "structure": {"cell": {"a": 3.331, "c": 11.174}, "sites": [["W", "2b", 0, 0, 0.25], ["Ni", "2a", 0, 0, 0], ["P", "4f", "1/3", "2/3", 0.1127]], "relaxed_in": "r²SCAN", "starting_structure": "a calculated one from the Materials Project"}, "values": {"net_doping_per_cm3": [1e+18, 1e+19, 1e+20, 1e+21], "seebeck_coefficient_microvolt_per_K": {"300 K": [-2, -2, -2, -1], "600 K": [-5, -5, -5, -6], "900 K": [-7, -8, -8, -10]}, "seebeck_coefficient_with_scattering_by_density_of_states_microvolt_per_K": {"300 K": [3, 3, 3, 5], "600 K": [8, 8, 8, 8], "900 K": [11, 11, 11, 11]}, "seebeck_coefficient_by_axis_microvolt_per_K": {"a": {"300 K": [-7, -7, -7, -6], "600 K": [-15, -15, -15, -15], "900 K": [-22, -22, -22, -24]}, "c": {"300 K": [8, 8, 8, 9], "600 K": [13, 13, 14, 13], "900 K": [19, 19, 19, 17]}}, "conductivity_over_relaxation_time_1e18_per_ohm_m_s": {"300 K": [230, 230, 230, 230], "600 K": [230, 230, 230, 240], "900 K": [230, 230, 230, 240]}, "conductivity_over_relaxation_time_by_axis_1e18_per_ohm_m_s": {"a": {"300 K": [230, 230, 230, 240], "600 K": [220, 220, 230, 240], "900 K": [230, 230, 230, 240]}, "c": {"300 K": [250, 250, 240, 230], "600 K": [250, 250, 240, 230], "900 K": [250, 250, 250, 240]}}, "undoped_seebeck_coefficient_microvolt_per_K": {"300 K": -2, "600 K": -5, "900 K": -7}, "undoped_seebeck_coefficient_with_scattering_by_density_of_states_microvolt_per_K": {"300 K": 3, "600 K": 8, "900 K": 11}, "undoped_seebeck_coefficient_by_axis_microvolt_per_K": {"a": {"300 K": -7, "600 K": -15, "900 K": -22}, "c": {"300 K": 8, "600 K": 13, "900 K": 19}}, "undoped_conductivity_over_relaxation_time_1e18_per_ohm_m_s": {"300 K": 230, "600 K": 230, "900 K": 230}, "undoped_conductivity_over_relaxation_time_by_axis_1e18_per_ohm_m_s": {"a": {"300 K": 230, "600 K": 220, "900 K": 220}, "c": {"300 K": 250, "600 K": 250, "900 K": 250}}, "undoped_carriers_of_each_sign_per_cm3": {"300 K": 1.8e+21, "600 K": 1.9e+21, "900 K": 2e+21}, "fermi_level_above_the_conduction_band_bottom_eV": {"300 K": [0.33, 0.33, 0.33, 0.38], "600 K": [0.32, 0.32, 0.33, 0.38], "900 K": [0.32, 0.32, 0.32, 0.37]}, "conductivity_mass_in_electron_masses": {"300 K": [0.42, 0.42, 0.43, 0.49], "600 K": [0.45, 0.45, 0.45, 0.51], "900 K": [0.49, 0.49, 0.49, 0.53]}, "seebeck_mass_in_electron_masses": {"300 K": [1.2, 1.2, 1.2, 1.1], "600 K": [1.3, 1.3, 1.3, 1.4], "900 K": [1.4, 1.4, 1.4, 1.5]}, "highest_power_factor_over_relaxation_time_1e10_W_per_m_K2_s": {"300 K": null, "600 K": 0.78, "900 K": 2.6}, "doping_at_that_power_factor_per_cm3": {"300 K": null, "600 K": 1e+21, "900 K": 1e+21}, "seebeck_coefficient_at_that_power_factor_microvolt_per_K": {"300 K": null, "600 K": -6, "900 K": -10}, "overlap_of_these_bands_eV": 1.09}, "ground_state": {"method": "r²SCAN", "program": "dft", "energy_above_hull_meV_per_atom": 0, "magnetic_order": "none"}, "notes_on_the_results": {"notes": ["The undoped crystal's own electrons and holes change the coefficient by 10 μV/K or more up to 10²¹ per cm³ at 300 K, up to 10²¹ at 600 K and up to 10²¹ at 900 K, and the second set's often at heavier doping and lower temperature too. Those values hang on the overlap, and on giving electrons and holes the same relaxation time. r²SCAN can close a real gap. HSE06 gives these bands no gap.", "The bands have an overlap of 1.09 eV, against an overlap of 1.05 eV without spin–orbit coupling. A narrow gap or an overlap can change much with the method, and these results with it.", "Within 0.3 eV of their bottom, the conduction bands have minima at a point near k = (0.19, 0.18, 0) (6 valleys). Here k is in the reciprocal axes of the conventional cell. Valleys with a barrier of under 15 meV between them count as one. Where two bands cross, the interpolation can make the crossing look like a valley.", "The sums count the calculated bands' states within 1.2 eV of the band edges, with BoltzTraP2's limit on the Fermi function's argument (fd._FD_XMAX) set to 60. For the second set, our script finds the mean squared velocity at each energy in bins of 0.005 meV, on up to eight randomly shifted k-meshes.", "BoltzTraP2 interpolated the bands from 3,441 k-points that symmetry leaves distinct, and misses further points in and around the overlap by about 1 meV. The crystal's lattice planes lie up to 11.2 Å apart, so each k-point near a band edge was put on a line of 16 across the zone, at right angles to those planes. As a check, the sums were repeated with lines of half as many, and with a Fourier series that is smoother from one line to the next, and on a coarser mesh of the interpolated bands, each time with other random shifts. That changes the given tables of Seebeck coefficients and conductivities by 2% or less, with a coefficient's size taken as at least 86 μV/K and at most 500. Any that it changes by over 5%, or doesn't give, is null, as is an axis's coefficient wherever its conductivity is. So is any mass or power factor that rests on one, or itself changes by over 10%, or whose best doping isn't settled.", "If the real crystal has a gap, even HSE06 may leave it too narrow or closed, since the structure was relaxed without one, which can move the bonds that set it.", "The undoped values hang on the overlap, and the coefficient above all on the assumption that electrons and holes have the same relaxation time. At 300, 600 and 900 K the two sets disagree even in its sign, so the bands alone don't settle it.", "The highest power factor is sought among the dopings of 10¹⁷ to 10²¹ per cm³ that give the coefficient the carriers' own sign, and leave the Fermi level within 0.5 eV of the overlap. At 600 and 900 K it is still rising at one of those limits. At 600 and 900 K its coefficient is under 100 μV/K in size, so the carriers' own conduction of heat would leave a poor thermoelectric.", "The remaining notes are on the crystal's structure and ground state.", "Learned potentials relaxed some other structures of this formula and put them higher, and DFT didn't calculate them, so one may still be lower."]}, "run_times": {"this_property": ["r²SCAN+SOC single point with band energies, 4 runs (8 atoms, 588 k-points): from 13 s (bands at 48 k-points) to 27 s (bands at 250 k-points) on 16 vCPUs (AMD EPYC), summing to 88 s.", "r²SCAN+SOC single point with band energies, 11 runs (8 atoms, 588 k-points): from 78 s to 99 s (both of those: bands at 244 k-points) on 4 vCPUs (Intel Xeon), summing to 16 min.", "BoltzTraP2, band interpolation and Boltzmann transport, 3 runs (8 atoms, 8 bands): from 4.3 min (2,925 irreducible k-points) to 7.5 min (3,441 irreducible k-points) on 16 vCPUs, summing to 17 min.", "BoltzTraP2, band interpolation and Boltzmann transport (8 atoms, 8 bands, 3,441 irreducible k-points): 3.8 min on 4 vCPUs (AMD EPYC).", "BoltzTraP2, band interpolation and search for valleys (8 atoms, 8 bands, 762 irreducible k-points): 55 s on 4 vCPUs (AMD EPYC).", "Together these used 6.3 vCPU-hours."]}}